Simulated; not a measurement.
{"formula": "Ga4Sb3As", "space_group": "I-42m", "property": "point defect", "of": {"defect": "Sb on As's site"}, "method": {"name": "r²SCAN+rVV10 supercell at one k-point, searched from several starting structures in PBEsol, corrected for its size, and set against HSE06's band edges", "program": "VASP 6.6.1, with our DFT code for the band edges and the permittivity, and pydefect 0.10.1 for the correction", "known_error": "This sort of defect wasn't checked systematically, but donors' levels deeper than 0.1 eV were 0.4 eV from measured ones on average, and anion vacancies' 0.6 eV; formation energies were 0.5 eV off for Schottky and Frenkel pairs, nearly all in halides, and a like calculation of neutral oxygen vacancies was 0.8 eV off."}, "notes": ["Charges from +2 to −2 were calculated, in a supercell of 48 atoms whose images lie 11.2 Å apart. There, at one mean-value k-point, away from Γ, VASP relaxed 13 defect structures with PBEsol, and then, with r²SCAN+rVV10, the best at each charge that the defect held. A relaxation stops, often at its first step in the second functional, once it is predicted to gain under 4 meV more in the first or 8 meV in the second, and that gain is counted. One that runs out of steps may have up to 50 meV left. The size correction (after Kumagai and Oba) uses a static permittivity of 14.6, from our DFT code's perturbation theory with r²SCAN. That functional gives this crystal a direct gap of only 0.52 eV, so the permittivity is a rough one, from a coarse k-mesh that avoids the points of high symmetry.", "An electron that might trap itself beside it wasn't sought. Only the nearest neighbours are listed, so longer bonds may be left out.", "The remaining notes are on the crystal's structure and ground state.", "Without spin–orbit coupling, a narrow gap in r²SCAN+rVV10 of a compound of Sb, Te, Hg or Tl can be too wide as well as too narrow.", "With spin–orbit coupling a gap in r²SCAN+rVV10 is usually too narrow, so it needn't be nearer the real one than the gap without."], "values": {"host_band_gap_eV": 0.87, "stable_charges": [0], "transition_levels": [], "formation_energy_with_fermi_level_at_valence_band_top_eV": {"0": -0.03}, "formation_energy_with_fermi_level_in_mid_gap_eV": -0.03, "growth_for_these_energies": {"favours_the_defect": "most", "chemical_potentials_from_elements_at_0_K_eV": {"Sb": 0.0, "As": -0.47}, "in_equilibrium_with": ["the phases into which the crystal would decompose, in its place", "solid GaSb from the Materials Project"]}}, "structure": {"cell": {"a": 5.991, "c": 11.97}, "sites": [["Ga", "8i", 0.2371, 0.2371, 0.3794], ["Sb", "2a", 0, 0, 0], ["Sb", "4d", 0, 0.5, 0.25], ["As", "2b", 0, 0, 0.5]], "relaxed_in": "r²SCAN+rVV10", "starting_structure": "a calculated one from the Open Quantum Materials Database"}, "ground_state": {"method": "r²SCAN+rVV10", "program": "our DFT code", "energy_above_hull_meV_per_atom": 15, "magnetic_order": "none"}, "notes_on_the_results": {"notes": ["Aligned by the mean electrostatic potential, HSE06's valence-band top lies 0.14 eV below r²SCAN+rVV10's, and its conduction-band bottom 0.23 eV above r²SCAN+rVV10's, whose gap is 0.50 eV with the supercell's settings. These values leave out spin–orbit coupling, which narrows the ground state's gap by 0.19 eV. Unless it is said below, a deep level stays put while those edges move, so its depth changes by that edge's shift.", "The defect is neutral at every Fermi level, with no level in the gap.", "At a charge of 0, it has 4 Ga at 2.61 Å, where As had 4 Ga at 2.47 Å.", "These energies put the crystal 15 meV per atom above its competing phases of other formulas, which is within the functional's error, so it is taken as level with them, which narrows the chemical potentials' range or fixes them.", "When neutral it costs about nothing, so it mixes freely with the host."]}, "run_times": {"this_property": ["Our DFT code, r²SCAN single point, 2 runs (8 atoms): 8 s (75 k-points) and 8 s (200 k-points) on 4 vCPUs (Intel Xeon 6975P-C).", "Our DFT code, r²SCAN single point with band energies, 3 runs (8 atoms): from 7 s (147 k-points, bands at 3 k-points) to 19 s (147 k-points, bands at 70 k-points) on 4 vCPUs, summing to 34 s.", "Our DFT code, HSE06 single point with band energies (8 atoms, 75 k-points, bands at 1 k-point): 43 s on 16 vCPUs (AMD EPYC).", "Our DFT code, r²SCAN DFPT permittivity and Born charges with their ground state (8 atoms, 75 k-points): 12 min on 4 vCPUs (AMD EPYC).", "Our DFT code, r²SCAN DFPT Γ-point phonons with their ground state (8 atoms, 75 k-points): 5.8 min on 16 vCPUs (AMD EPYC).", "pydefect, finite-size charge corrections, 12 runs: 2 s each on 4 vCPUs (AMD EPYC), summing to 24 s.", "Its runs, timed or not, include those on the perfect crystal, and any on an element, but not those behind its hull of competing phases."]}}